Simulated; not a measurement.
{"formula": "FeAu5", "space_group": "C2/m", "property": "orbital make-up of the electronic states", "method": {"name": "r²SCAN, with Löwdin's projections of the states", "program": "our DFT code", "known_error": "In our tests on 61 crystals, our DFT code and VASP agreed within 0.05 eV on a centre and 1 point on a share nine times in ten, but another choice of orbitals often changes a share by 10 to 60% of itself, and typically moves a centre by 0.1 eV, or by 0.3 for an early metal's d and 0.7 for a metal's p."}, "notes": ["Our DFT code projects the states on free atoms' orbitals, made orthogonal by Löwdin's method, and our own script averages over energy, so counts and shares are approximate.", "A shell's centre is the mean energy of the middle 80% of its filled states, over all its element's atoms, and its marks are the means around their 10% and 90% points. Its count includes its share of the bonds, so a formally empty shell has one too.", "Energies are from the Fermi level, and states are counted down to −12 eV. A shell may have gaps between its marks, so its centre is a mean and needn't be a level. Weight in a distant band can pull a mark far out, and the centre too.", "Densities of states are of both spins, and are converged to about 5%, except beside narrow peaks and in dips. Those at the Fermi level are averaged over about 0.1 eV, so beside a steep edge they take in its tail.", "These states are calculated without spin–orbit coupling, which would split Au 5d.", "The remaining notes are on the crystal's structure and ground state.", "r²SCAN puts the magnetic metals Cr, Fe and Co too low in energy beside many of their compounds, so one that has been made can seem unstable, most of all where that element is among its competing phases.", "A non-collinear magnetic order, of which none was calculated, may be lower.", "r²SCAN can give a metal moments that are too large, or that the real one lacks, and can choose the wrong order."], "caution": "Some of these results are doubtful; see the notes after them.", "values": {"filled_shells": {"Fe 3d": {"electrons_per_atom": 6.5, "centre_eV": -3.23, "lower_mark_eV": -5.4, "upper_mark_eV": -0.5}, "Au 5d": {"electrons_per_atom": 9.7, "centre_eV": -4.5, "lower_mark_eV": -6.5, "upper_mark_eV": -2.5}}, "states_at_the_fermi_level_per_eV_per_atom": 0.41, "mean_states_per_eV_per_atom_in_ranges_from_the_fermi_level": {"−1.5 to 0 eV": 0.42, "−0.3 to 0 eV": 0.52, "0 to 0.3 eV": 0.37, "0 to 1.5 eV": 0.5}, "shares_at_the_fermi_level_percent": {"Fe 3d": 39, "Au 5d": 19, "the rest": 41}, "states_at_the_fermi_level_per_eV_per_atom_of_its_element": {"Fe 3d": 0.96, "Au 5d": 0.095}}, "structure": {"cell": {"a": 9.047, "b": 4.004, "c": 5.927, "beta": 108.93}, "sites": [["Fe", "2a", 0, 0, 0], ["Au", "2c", 0, 0, 0.5], ["Au", "4i", 0.341, 0, 0.6779], ["Au", "4i", 0.3307, 0, 0.161]], "relaxed_in": "r²SCAN", "starting_structure": "a calculated one from the Alexandria database"}, "ground_state": {"method": "r²SCAN", "program": "our DFT code", "energy_above_hull_meV_per_atom": 56, "magnetic_order": "antiferromagnetic"}, "notes_on_the_results": {"notes": ["Within 1.5 eV of the Fermi level the density of states, per eV and atom and averaged over about 0.1 eV, is highest (0.69) at +1.30 eV. Within 1.5 eV of the Fermi level it is lowest (0.29) at −1.05 eV.", "The rest of the states lies in shells that aren't named, such as most elements' outer s, or in no orbital, as between the atoms. At the Fermi level it is so large that the named shells are a poor description. Most metals' empty p shells aren't projected on, so their neighbours' counts and shares take in part of that weight.", "The remaining notes are on the crystal's structure and ground state.", "The crystal's relaxation moved far from the starting structure.", "In its magnetic order, a distortion strains the crystal by up to 1.0% and shifts atoms by up to 0.01 Å, which is averaged out in the structure that is given."]}, "run_times": {"this_property": ["Our DFT code, r²SCAN single point with density of states (12 atoms, 288 k-points, 1,680-point k-mesh for the density of states, spin-polarised): 2.6 min on 16 vCPUs (AMD EPYC)."]}}